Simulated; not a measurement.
{"formula": "AgPbAsS3", "space_group": "P2_1/c", "property": "point defect", "of": {"defect": "F on S's site", "site": ["S", "4e", 0.2794, 0.0497, 0.1636]}, "method": {"name": "HSE06 supercell at one k-point, with the atoms held where r²SCAN left them after a search in PBEsol, and corrected for its size", "program": "VASP 6.6.1, with our DFT code for the band gap and the permittivities, and pydefect 0.10.1 for the correction"}, "notes": ["Only the nearest neighbours are listed, so longer bonds may be left out.", "The remaining notes are on the crystal's structure and ground state.", "r²SCAN puts Cu's and Ag's filled d levels too high, so such a compound's gap is typically 0.6 to 1.1 eV too narrow, and can close.", "With spin–orbit coupling a gap in r²SCAN is usually too narrow, so it needn't be nearer the real one than the gap without."], "caution": "The crystal's structure or ground state is in some doubt; see the notes after the results.", "values": {"host_band_gap_eV": 2.09, "stable_charges": [1, -1], "further_charges_may_be_stable": true, "transition_levels": [{"charges": "+1/-1", "above_valence_band_eV": 1.32, "below_conduction_band_eV": 0.77}]}, "structure": {"cell": {"a": 6.045, "b": 12.667, "c": 7.417, "beta": 90.12}, "sites": [["Ag", "4e", 0.1931, 0.2367, 0.3909], ["Pb", "4e", 0.2581, 0.5877, 0.3393], ["As", "4e", 0.2729, 0.5937, 0.8488], ["S", "4e", 0.0958, 0.1277, 0.6556], ["S", "4e", 0.2794, 0.0497, 0.1636], ["S", "4e", 0.381, 0.7159, 0.6434]], "relaxed_in": "r²SCAN", "starting_structure": "a measured one from the Crystallography Open Database"}, "ground_state": {"method": "r²SCAN", "program": "our DFT code", "energy_above_hull_meV_per_atom": 0, "magnetic_order": "none"}, "notes_on_the_results": {"notes": ["Charges from +1 to −1 were calculated, in a supercell of 48 atoms whose images lie 9.6 Å apart. There, at one mean-value k-point, away from Γ, VASP relaxed 13 defect structures with PBEsol, and then, with r²SCAN, the best at each charge that the defect held. A relaxation stops, often at its first step in the second functional, once it is predicted to gain under 4 meV more in the first or 8 meV in the second, and that gain is counted. One that runs out of steps may have up to 50 meV left. The size correction (after Kumagai and Oba) uses a static permittivity of 19 to 32 by axis. Of three sites it is on the one that is lowest at a charge of +1, by 0.21 and 0.44 eV in PBEsol. Its other charges were started only there, and on another site its levels may differ.", "VASP then ran HSE06 on three of the defect's structures and on the perfect cell, with the atoms held. Those are the states that were stable in r²SCAN or might become so, and the hybrid hasn't tested any other charge. The valence-band top is the perfect cell's highest level, moved by r²SCAN's step from its k-point to the true top, and the gap of 2.1 eV is HSE06's by our DFT code. These values leave out spin–orbit coupling, which narrows the ground state's gap by 0.20 eV.", "As the Fermi level rises through the gap, the defect's charge goes from +1 to −1. (+1/−1) lies 1.32 eV above the valence-band top and 0.77 eV below the conduction-band bottom. It takes more than one electron at once, but there the charge 0 lies 0.08 eV higher, so near that a negative U isn't shown.", "Counting from the valence-band top, the study from r²SCAN's energies, in the same gap, has (+1/−1) at 1.20 eV.", "At a charge of +1, it has 1 As at 1.85 Å and 1 Pb at 2.87 Å, where S had 1 As at 2.28 Å, 2 Pb at 2.84 to 2.97 Å and 1 Ag at 2.96 Å (of which 1 Ag is now 3.59 Å away and 1 Pb is now 3.56 Å away), and lies 0.5 Å off the site. At a charge of −1, it has 2 Pb at 2.40 Å and 1 Ag at 2.86 Å, where S had 1 As at 2.28 Å, 2 Pb at 2.84 to 2.97 Å and 1 Ag at 2.96 Å (of which 1 Ag is now 3.70 Å away and 1 As is now 3.13 Å away), and lies 1.0 Å off the site, and one Pb atom has moved 1.0 Å towards the defect's site.", "The remaining notes are on the crystal's structure and ground state.", "The ground state's band edges weren't searched for again with spin–orbit coupling, so its gap with that may be too wide."], "on_the_method": {"known_error": "Twenty donors' levels were 0.13 eV from measured ones on average, but the eight deeper than 0.1 eV were 0.3 off and the worst 1.2."}}, "run_times": {"this_property": ["Our DFT code, r²SCAN single point (24 atoms, 18 k-points): 18 s on 4 vCPUs (Intel Xeon).", "Our DFT code, HSE06 single point with band energies (24 atoms, 18 k-points, bands at 3 k-points): 1.7 min on 32 vCPUs (Intel Xeon).", "Our DFT code, r²SCAN single point with band energies (24 atoms, 32 k-points, bands at 4 k-points): 9 s on 16 vCPUs (Intel Xeon).", "Our DFT code, r²SCAN DFPT Γ-point phonons, permittivity and Born charges with their ground state (24 atoms, 36 k-points, further k-points of its own for the field's response): 3.0 min on 16 vCPUs (Intel Xeon).", "pydefect, finite-size charge corrections, 13 runs: 2 to 4 s each on 4 vCPUs, summing to 34 s.", "Its runs, timed or not, include those on the perfect crystal, and the semilocal search for the defect's structures."]}}